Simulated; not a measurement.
{"formula": "Na3GaB4O9", "space_group": "P2_1/m", "property": "electric field gradients and quadrupole couplings", "method": {"name": "r²SCAN", "program": "dft", "known_error": "In our tests on 74 crystals, 83 quadrupole couplings of various elements lay typically 10% from the measured ones, and within 25% four times in five, though small ones can be far off."}, "notes": ["The gradients are for atoms at rest. Vzz is the tensor's principal value of largest size. A coupling is the size of eQVzz/h, for the isotope's tabulated quadrupole moment Q (Stone, IAEA, INDC(NDS)-0833, 2021). A site's number counts its element's sites in the structure's order.", "The remaining notes are on the crystal's structure and ground state.", "The gap in r²SCAN is typically 20 to 30% too narrow, by our tests."], "caution": "Some of these results are doubtful; see the notes after them.", "values": {"sites": {"Na1": {"Vzz_1e21_V_per_m2": -1.94, "asymmetry": 0.1, "isotope": "23Na", "quadrupole_coupling_size_MHz": 4.89, "highest_NQR_line_MHz": 2.45}, "Na2": {"Vzz_1e21_V_per_m2": -0.59, "asymmetry": 0.86, "isotope": "23Na", "quadrupole_coupling_size_MHz": 1.49, "highest_NQR_line_MHz": 0.831}, "Ga": {"Vzz_1e21_V_per_m2": 3.06, "asymmetry": 0.83, "Vzz_axis": "along b", "isotope": "69Ga", "quadrupole_coupling_size_MHz": 12.6, "highest_NQR_line_MHz": 7.01}, "B1": {"Vzz_1e21_V_per_m2": -0.54, "asymmetry": 0.39, "isotope": "11B", "quadrupole_coupling_size_MHz": 0.526, "highest_NQR_line_MHz": 0.269}, "B2": {"Vzz_1e21_V_per_m2": -0.73, "asymmetry": 0.72, "isotope": "11B", "quadrupole_coupling_size_MHz": 0.714, "highest_NQR_line_MHz": 0.387}, "B3": {"Vzz_1e21_V_per_m2": 2.63, "asymmetry": 0.06, "isotope": "11B", "quadrupole_coupling_size_MHz": 2.58, "highest_NQR_line_MHz": 1.29}, "O1": {"Vzz_1e21_V_per_m2": 8.07, "asymmetry": 0.67, "isotope": "17O", "quadrupole_coupling_size_MHz": 5.0, "highest_NQR_line_MHz": 1.4}, "O2": {"Vzz_1e21_V_per_m2": 8.24, "asymmetry": 0.99, "isotope": "17O", "quadrupole_coupling_size_MHz": 5.1, "highest_NQR_line_MHz": 1.35}, "O3": {"Vzz_1e21_V_per_m2": 8.76, "asymmetry": 0.57, "isotope": "17O", "quadrupole_coupling_size_MHz": 5.42, "highest_NQR_line_MHz": 1.54}, "O4": {"Vzz_1e21_V_per_m2": -7.63, "asymmetry": 0.92, "isotope": "17O", "quadrupole_coupling_size_MHz": 4.72, "highest_NQR_line_MHz": 1.27}, "O5": {"Vzz_1e21_V_per_m2": 7.56, "asymmetry": 0.15, "isotope": "17O", "quadrupole_coupling_size_MHz": 4.68, "highest_NQR_line_MHz": 1.4}, "O6": {"Vzz_1e21_V_per_m2": 7.84, "asymmetry": 0.08, "isotope": "17O", "quadrupole_coupling_size_MHz": 4.85, "highest_NQR_line_MHz": 1.45}}}, "structure": {"cell": {"a": 6.216, "b": 8.688, "c": 6.794, "beta": 99.28}, "sites": [["Na", "2e", 0.0767, 0.25, 0.0045], ["Na", "4f", 0.2477, 0.5332, 0.3231], ["Ga", "2e", 0.2925, 0.25, 0.6343], ["B", "2e", 0.484, 0.25, 0.2798], ["B", "2e", 0.6229, 0.25, 0.9719], ["B", "4f", 0.2541, 0.5446, 0.7804], ["O", "2e", 0.2824, 0.25, 0.3635], ["O", "2e", 0.4335, 0.25, 0.0656], ["O", "2e", 0.576, 0.25, 0.7586], ["O", "4f", 0.137, 0.0867, 0.72], ["O", "4f", 0.2346, 0.6106, 0.9602], ["O", "4f", 0.3839, 0.6081, 0.6553]], "relaxed_in": "r²SCAN", "starting_structure": "a measured one from the Crystallography Open Database"}, "ground_state": {"method": "r²SCAN", "program": "dft", "energy_above_hull_meV_per_atom": 0, "magnetic_order": "none"}, "notes_on_the_results": {"notes": ["By Löwdin's projections, Ga's p orbital along the axis of Vzz holds 0.41 electrons, and the two across it 0.42 each on average. These counts move charge from anions to cations, so they compare only between sites with like neighbours, and to about 0.03 electron. In our tests an imbalance of under 0.2 electron followed the gradient poorly.", "Where the asymmetry is near 1, Vzz's sign and axis say little."]}, "run_times": {"this_property": ["r²SCAN single point with electric field gradients (34 atoms, 108 k-points): 13 s on 16 vCPUs (AMD EPYC).", "r²SCAN single point (34 atoms, 108 k-points): 19 s on 16 vCPUs (AMD EPYC).", "Together these used 8.5 vCPU-minutes."]}}